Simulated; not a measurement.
{"formula": "LaTi0.375Ga0.625O3", "space_group": "Pnma", "property": "random alloy", "of": {"alloy": "LaTi1-xGaxO3", "x": 0.625}, "method": {"name": "r²SCAN+U (U = 1.4 eV on Ti) on a special quasirandom cell of 80 atoms, at 0 K and without the entropy of mixing; the gap is HSE06's without spin–orbit coupling, from that cell's highest filled level to its lowest empty one", "program": "The DFT code, and icet 4.0 for the arrangement", "known_error": "In our tests on seven magnetic oxides of Ti or V, HSE06's gap was 0.9 to 2.2 eV wider than the measured one."}, "notes": ["The gap is that of one small arrangement, whose outermost levels may lie on a few atoms, so it can differ in a larger cell.", "HSE06 can hold up the moments of an open d shell, and open a false gap in a compound that is really a metal, or make a real gap far too wide.", "r²SCAN+U can choose the wrong magnetic order for an end member, or give one to a crystal that really has none.", "The distances are means over each shared site's 6 nearest atoms."], "caution": "Some of these results are doubtful; see the notes after them.", "values": {"band_gap_eV": 2.39, "mixing_energy_meV_per_atom": 6.4, "interaction_parameter_eV_per_shared_site": 0.136, "formation_energy_eV_per_atom": -3.244, "net_spin_moment_μB_per_atom": 0.0, "mean_sizes_of_spin_moments_in_atomic_spheres_μB": {"Ti": 0.65}, "density_g_per_cm3": 6.79, "volume_Å3_per_atom": 12.15, "volume_above_vegards_law_percent": 0.3, "mean_nearest_neighbour_distances_Å": {"Ti–O": 2.04, "Ga–O": 1.99}}, "structure": {"cell": {"a": 5.561, "b": 7.853, "c": 5.565}, "sites": [["La", "4c", 0.034, 0.25, 0.4931], [{"Ti": 0.375, "Ga": 0.625}, "4a", 0, 0, 0], ["O", "4c", 0.4901, 0.25, 0.5753], ["O", "8d", 0.214, 0.5396, 0.7182]], "relaxed_in": "r²SCAN+U", "starting_structure": "one between the relaxed LaTiO3 and LaGaO3, both begun in the structure of LaTiO3, which is a measured one from the Crystallography Open Database"}, "ground_state": {"method": "r²SCAN+U", "program": "dft", "energy_above_hull_meV_per_atom": 34}, "notes_on_the_results": {"notes": ["Among measured and predicted phases the hull is of LaGaO3 (Pnma), La2Ti2O7 (P2_1), La2TiO5 (Pnma) and Ga, and lies 28 meV per atom below the end members in this structure, from which the mixing energy is taken.", "The cell's spins were started in the antiferromagnetic order that was found for LaTiO3, with its ions' orbitals filled as in the end members. No other start was tried, so a lower state may exist, and a real alloy's spins may be disordered. The mixing energy is taken from each end member's own lowest state, which for LaGaO3 has no moments.", "The search for the arrangement kept half of the Ga atoms on the sites of each direction of spin, as a random alloy has them on average. The cell is partly ordered, since its pairs' correlations miss a random alloy's by up to 0.56, so its mixing energy may differ from a random alloy's.", "A U can give moments to a compound with one d electron that really has none, as it does the metal SrVO₃, and VO₂, whose ions really pair. An end member here has similarly small moments, so the alloy's values may share that doubt.", "The structure is the supercell's average, in LaTiO3's symmetry, and the atoms lie up to 0.09 Å from its sites. A learned potential took the relaxation's first steps, and DFT finished it.", "The formation energy is relative to double hcp La, α-Ga, Ti's fitted energy and O₂'s fitted energy."]}, "run_times": {"this_property": ["r²SCAN+U single point, 11 runs (20 atoms): from 8 s (72 k-points, light settings) to 18 s (90 k-points, spin-polarised, light settings) on 4 vCPUs (AMD EPYC), summing to 2.7 min.", "r²SCAN+U single point, 21 runs (spin-polarised): from 9 s (20 atoms, 72 k-points, light settings) to 8.0 min (80 atoms, 48 k-points) on 16 vCPUs, summing to 15 min.", "r²SCAN+U search for the lowest filling of the orbitals, 2 runs (20 atoms, 18 k-points, spin-polarised, light settings): 11 to 94 s each on 4 vCPUs (AMD EPYC).", "r²SCAN+U relaxation, 4 runs (spin-polarised): from 22 s (20 atoms, 36 k-points, 8 steps) to 7.3 min (80 atoms, 12 k-points, 4 steps) on 16 vCPUs, summing to 9.0 min.", "r²SCAN+U single point with band energies, 4 runs (spin-polarised): from 21 s (20 atoms, 150 k-points, bands at 43 k-points) to 24 min (80 atoms, 48 k-points, bands at 53 k-points) on 16 vCPUs, summing to 43 min.", "The learned potential PET-MAD, first guess at the structure, which DFT may not use (20 atoms): 12 s on 4 vCPUs (AMD EPYC).", "r²SCAN single point, 3 runs (20 atoms): from 16 s (36 k-points, spin-polarised) to 16 s (150 k-points) on 4 vCPUs (AMD EPYC), summing to 48 s.", "r²SCAN relaxation, 2 runs (20 atoms, 36 k-points): 16 s (5 steps) and 17 s (6 steps) on 4 vCPUs (AMD EPYC).", "r²SCAN single point with band energies, 2 runs (20 atoms, 150 k-points): 7 s (bands at 19 k-points) and 10 s (bands at 71 k-points) on 16 vCPUs (AMD EPYC).", "The learned potential PET-OMat, relaxations of the shaken end members, with the choice of their supercell (80 atoms): 45 s on 4 vCPUs (AMD EPYC).", "icet and the learned potential PET-OMat, search for a special quasirandom structure, and its relaxation to start DFT from, 2 runs (80 atoms): 38 to 39 s each on 4 vCPUs (AMD EPYC).", "r²SCAN+U relaxation, unconverged, 2 runs (80 atoms, 12 k-points, spin-polarised): 7.0 min (7 steps) and 9.7 min (6 steps) on 16 vCPUs (Intel Xeon).", "HSE06 single point with band energies (80 atoms, 8 k-points, bands at 1 k-point, spin-polarised): 4.9 min on 32 vCPUs (Intel Xeon).", "Together these used 26 vCPU-hours.", "Its runs, timed or not, include those on its pure end members."]}}